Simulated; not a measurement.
{"formula": "CaNbF6", "space_group": "P-1", "property": "infrared spectrum", "method": {"name": "r²SCAN, from the harmonic vibrations at Γ and the Born charges, with those charges from Berry phases, and with the electronic permittivity in HSE06", "program": "dft", "known_error": "In our tests of r²SCAN on 200 measured infrared and Raman lines of 41 crystals, half of the frequencies were within 1.6% and nine in ten within 7%, soft ones worst, but no intensity was compared with a measurement; none of those tests was on a magnet."}, "notes": ["In our tests HSE06's electronic permittivity was 5% below the measured one in MnO, and 7 to 25% below PBEsol+U's in four oxides.", "By symmetry, the optical modes are 9Ag, seen in Raman spectra alone; and 12Au, seen in infrared spectra alone.", "Only a few kinds of bond are examined in naming a mode's motion, so it may also stretch others.", "The lines are at their harmonic, transverse frequencies. Stability away from Γ wasn't calculated. Intensities are areas, averaged over directions and for a mole of the formula as it's written. A relative one has the largest as 100, and is null where symmetry forbids the line. Only the main shares of the kinetic energy are given.", "The remaining notes are on the crystal's structure and ground state.", "The crystal's structure is within 0.1 Å of space group C2/m.", "r²SCAN can choose the wrong magnetic order, or give one to a crystal that really has none."], "caution": "Some of these results are doubtful; see the notes after them.", "values": {"infrared_active_lines": 12, "strongest_line_cm-1": 524, "its_intensity_km_per_mol": 798, "total_intensity_km_per_mol": 3055, "highest_polar_longitudinal_frequency_cm-1": 656, "lines": [{"frequency_cm-1": 10, "symmetry": "Ag", "relative_intensity": null, "raman_active": true, "kinetic_energy": "F 100%", "motion": "turns NbF₆ groups"}, {"frequency_cm-1": 18, "symmetry": "Ag", "relative_intensity": null, "raman_active": true, "kinetic_energy": "F 100%", "motion": "turns NbF₆ groups"}, {"frequency_cm-1": 21, "symmetry": "Ag", "relative_intensity": null, "raman_active": true, "kinetic_energy": "F 100%", "motion": "turns NbF₆ groups"}, {"frequency_cm-1": 112, "symmetry": "Au", "relative_intensity": 5, "raman_active": false, "kinetic_energy": "F 95%", "motion": "bends NbF₆ groups"}, {"frequency_cm-1": 112, "symmetry": "Au", "relative_intensity": 6, "raman_active": false, "kinetic_energy": "F 94%", "motion": "bends NbF₆ groups"}, {"frequency_cm-1": 140, "symmetry": "Au", "relative_intensity": 0, "raman_active": false, "kinetic_energy": "F 100%", "motion": "bends NbF₆ groups"}, {"frequency_cm-1": 179, "symmetry": "Au", "relative_intensity": 22, "raman_active": false, "kinetic_energy": "F 67%, Ca 21%", "motion": "bends NbF₆ groups"}, {"frequency_cm-1": 204, "symmetry": "Au", "relative_intensity": 22, "raman_active": false, "kinetic_energy": "F 64%, Ca 32%", "motion": "bends NbF₆ groups"}, {"frequency_cm-1": 206, "symmetry": "Au", "relative_intensity": 20, "raman_active": false, "kinetic_energy": "F 67%, Ca 29%", "motion": "bends NbF₆ groups"}, {"frequency_cm-1": 208, "symmetry": "Ag", "relative_intensity": null, "raman_active": true, "kinetic_energy": "F 100%", "motion": "bends NbF₆ groups"}, {"frequency_cm-1": 211, "symmetry": "Ag", "relative_intensity": null, "raman_active": true, "kinetic_energy": "F 100%", "motion": "bends NbF₆ groups"}, {"frequency_cm-1": 212, "symmetry": "Ag", "relative_intensity": null, "raman_active": true, "kinetic_energy": "F 100%", "motion": "bends NbF₆ groups"}, {"frequency_cm-1": 276, "symmetry": "Au", "relative_intensity": 7, "raman_active": false, "kinetic_energy": "Ca 63%, Nb 29%"}, {"frequency_cm-1": 289, "symmetry": "Ag", "relative_intensity": null, "raman_active": true, "kinetic_energy": "F 100%", "motion": "stretches Nb–F antisymmetrically"}, {"frequency_cm-1": 293, "symmetry": "Ag", "relative_intensity": null, "raman_active": true, "kinetic_energy": "F 100%", "motion": "stretches Nb–F antisymmetrically"}, {"frequency_cm-1": 296, "symmetry": "Au", "relative_intensity": 5, "raman_active": false, "kinetic_energy": "Ca 52%, Nb 30%, F 18%"}, {"frequency_cm-1": 298, "symmetry": "Au", "relative_intensity": 5, "raman_active": false, "kinetic_energy": "Ca 50%, Nb 29%, F 20%"}, {"frequency_cm-1": 493, "symmetry": "Au", "relative_intensity": 92, "raman_active": false, "kinetic_energy": "F 79%, Nb 21%", "motion": "stretches Nb–F antisymmetrically"}, {"frequency_cm-1": 523, "symmetry": "Au", "relative_intensity": 100, "raman_active": false, "kinetic_energy": "F 74%, Nb 26%", "motion": "stretches Nb–F antisymmetrically"}, {"frequency_cm-1": 524, "symmetry": "Au", "relative_intensity": 100, "raman_active": false, "kinetic_energy": "F 74%, Nb 26%", "motion": "stretches Nb–F antisymmetrically"}, {"frequency_cm-1": 643, "symmetry": "Ag", "relative_intensity": null, "raman_active": true, "kinetic_energy": "F 100%", "motion": "stretches Nb–F symmetrically"}]}, "structure": {"cell": {"a": 5.858, "b": 5.866, "c": 5.868, "alpha": 62.59, "beta": 62.58, "gamma": 62.62}, "sites": [["Ca", "1a", 0, 0, 0], ["Nb", "1h", 0.5, 0.5, 0.5], ["F", "2i", 0.2578, 0.7441, 0.2747], ["F", "2i", 0.2614, 0.2718, 0.7525], ["F", "2i", 0.2731, 0.7369, 0.7321]], "relaxed_in": "r²SCAN", "starting_structure": "a guess, made by putting other elements into another crystal's structure, and relaxing or resizing it with learned potentials"}, "ground_state": {"method": "r²SCAN", "program": "dft", "energy_above_hull_meV_per_atom": 28, "magnetic_order": "ferromagnetic", "kind_of_order_is_decided_in_this_method": false}, "notes_on_the_results": {"notes": ["The second strongest line, at 523 cm⁻¹, is 100% as strong as the strongest, so a small error could make them change places.", "The Born charges, as means over directions and each element's atoms, are 2.68 for Ca, 4.35 for Nb and −1.17 for F. A line's dipole needn't follow from the mean Born charges, since their principal values run from −2.37 to −0.53 for F.", "The lowest vibration at Γ, at 10 cm⁻¹, is too near zero to tell whether the crystal would distort.", "The remaining notes are on the crystal's structure and ground state.", "The crystal's relaxation began in space group R-3 with 8 atoms in the primitive cell, and didn't keep that symmetry.", "The magnetic order is undecided, since the lowest states are too close to rank with confidence.", "The gap depends on the order: in r²SCAN and on the same k-points, another state, with opposed spins and no net moment, has a gap that is 0.05 eV wider.", "Without a U, the gap in r²SCAN of a compound with moments on an open d shell can be several times too narrow."]}, "run_times": {"this_property": ["r²SCAN finite-difference Γ-point phonons with their ground state (8 atoms, 150 k-points, spin-polarised): 8.6 min on 16 vCPUs (Intel Xeon).", "r²SCAN single point with Berry-phase polarisation, 25 runs (8 atoms, 7×7×7 k-mesh, spin-polarised): 9 to 60 s each on 16 vCPUs, summing to 14 min.", "HSE06 single point (8 atoms, 60 k-points, spin-polarised): 16 s on 16 vCPUs (AMD EPYC).", "HSE06 DFPT permittivity and Born charges with their ground state (8 atoms, 60 k-points, further k-points of its own for the field's response, spin-polarised): 4.5 min on 32 vCPUs (Intel Xeon).", "Together these used 8.4 vCPU-hours."]}}